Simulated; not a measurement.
{"formula": "CuPt2S4", "space_group": "P2/m", "property": "Bader charges", "method": {"name": "r²SCAN, with Bader's analysis of the density", "program": "our DFT code", "known_error": "In our tests on over 100 crystals, our DFT code's and VASP's mean charges of an element differed by 0.01 e in the median, and by about 0.3 e at most, in perchlorates, where our DFT code's match a calculation with all the electrons."}, "notes": ["Sites are numbered by element in the order of the structure's list, and are given only where an element's atoms differ by 0.05 e or more.", "A Bader charge is not an oxidation state: in a salt it's usually smaller, and in an alloy it also counts how the atoms share the space.", "Our own script averages the atoms' charges, and gives any maximum of the density on a bond between two like atoms of a non-metal or metalloid to those atoms.", "The values leave out spin–orbit coupling.", "The remaining notes are on the crystal's structure and ground state.", "r²SCAN puts Cu's and Ag's filled d levels too high, so such a compound's gap is typically 0.6 to 1.1 eV too narrow, and can close."], "structure": {"cell": {"a": 6.231, "b": 6.931, "c": 6.417, "beta": 115.22}, "sites": [["Cu", "2m", 0.1607, 0, 0.3573], ["Pt", "1b", 0, 0.5, 0], ["Pt", "1h", 0.5, 0.5, 0.5], ["Pt", "2j", 0.5, 0.2484, 0], ["S", "2m", 0.247, 0, 0.755], ["S", "2n", 0.2367, 0.5, 0.783], ["S", "4o", 0.2833, 0.2676, 0.2308]], "relaxed_in": "r²SCAN", "starting_structure": "a calculated one from the Materials Project"}, "values": {"mean_charges_e": {"Cu": 0.58, "Pt": 0.49, "S": -0.39}, "charges_of_unlike_sites_e": {"Pt1": 0.51, "Pt2": 0.36, "Pt3": 0.55, "S1": -0.54, "S2": -0.28, "S3": -0.38}, "mean_basin_volumes_Å3": {"Cu": 14.3, "Pt": 16.3, "S": 19.6}}, "ground_state": {"method": "r²SCAN", "program": "our DFT code", "energy_above_hull_meV_per_atom": 0, "magnetic_order": "none"}, "run_times": {"this_property": ["Our DFT code, r²SCAN single point with Bader charges (14 atoms, 168 k-points): 7 s on 16 vCPUs (AMD EPYC)."]}}